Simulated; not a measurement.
{"step": "chain-C6* → 2 CCC*", "abbreviations": {"chain-C6": "a chain of bare carbon atoms, C6"}, "face": "θ-CuAl₂(001)", "about": "Part of a survey of atoms and small clusters of C, B, Si and P, some with N or O, which a precursor or co-reactant might leave in the thermal atomic layer deposition of CuAl2 on itself. The slab was cut from the crystal at rev-vdW-DF2's lattice (a = 6.044, c = 4.870 Å), and is 7.1 Å thick, with its lowest 55% of atoms held and Al outermost. In rev-vdW-DF2 it had the lowest surface energy of 29 endings of 9 low-index faces that aren't polar, each in its smallest cell, at chemical potentials midway between those of the film's equilibria with its two neighbouring solids. In rev-vdW-DF2's tests of this slab with Cl, CO and an adatom, a finer k-mesh than the energies' moved an energy of adsorption by up to 0.07 eV (5.8%), a wider cell (where the site was the same) by 0.02 eV (1.8%), and more held layers by 0.10 eV (8.0%), where the percentages are of those energies' mean size. The film is taken to be this form of the crystal, though it may grow in another, or be amorphous.", "method": "Plane-wave PAW DFT in our DFT code. rev-vdW-DF2 made the structures and vibrations, from starts that learned potentials proposed, and r²SCAN+rVV10, optB88-vdW and RPBE are single points on those structures. optB88-vdW is close kin to rev-vdW-DF2, so their agreement shows little, and RPBE has no dispersion, so it binds large fragments too weakly. A star marks what is adsorbed. Each fragment is alone in its cell on a clean face, where a film that grows is crowded and rough. Energies are electronic, with no zero-point energy unless they say so. The slab is Al64Cu24, with its lowest 48 atoms held, in a cell of 1.46 nm² by 22.5 Å, with a dipole correction. Its k-mesh is 3×3 for structures and 3×3 for energies, which are extrapolated from a Gaussian smearing of 0.2 eV. Each energy had a search for lower electronic states. rev-vdW-DF2's also tested for a magnet, and the other methods have spin only where it found one. Wavenumbers are with the slab held still, so by the reduced mass the stretch of a bond to one of its atoms is too low, by up to about half where that atom is much the lighter. Reactants and products are each at their lowest found, and apart, from runs that aren't among those timed here. Atoms count as bonded within 1.22 times the sum of their covalent radii plus 0.1 Å, and hollows of different stacking aren't told apart.", "search": "The learned potential PET-MAD began 18 scans and 40 guesses with the bonds half made, and refined the lowest, which it also tried at 24 other places. Another learned potential climbed from 32 copies of the lowest tops. DFT tried 4 of the lowest paths, and a lower one may exist. Moves between sites and conformers are taken to be faster than the step. One calculator jumped between all these structures, which is the likely cause of any warning on its trajectory's energy.", "known_errors": ["Against 15 barriers of small molecules on Ru, Rh, Ir and NiAl, derived from measurements (three are those of functionals that match molecular beams, one of them RPBE), the mean absolute error was 0.41 eV (46% of the mean size) in rev-vdW-DF2, 0.50 (55%) in r²SCAN+rVV10, 0.35 (39%) in optB88-vdW and 0.16 (18%) in RPBE. On average rev-vdW-DF2 put the 7 from the gas 0.56 eV (77%) too low, the 5 splittings on the surface 0.29 eV (31%) too low and the 3 recombinations 0.28 eV (22%) too high. In rev-vdW-DF2, 29 differences between them of over 0.2 eV (0.87 on average) were 58% off, and 86% had the right sign. So rev-vdW-DF2 missed our pass mark (0.2 eV and 25%, with differences under 50% off and 85% right in sign). RPBE met it. Trends between faces are barely tested. No measured case had a halogen, a precursor or a large ligand, or was on Mo or a silicide.", "No measured case had B, Si, P, a bare cluster or a C–C scission, and the error in an energy of formation grows with each atom.", "A random 162 steps were searched again on PET-MAD alone, about three times as hard and from another seed. In rev-vdW-DF2 its top was over 0.1 eV lower (about 14% of a typical barrier) in 24, and that much higher in 11. Only 10 of the lower ones were converged saddles that lead to the products, and those were at most 0.5 eV lower.", "As a test of the program alone, VASP made r²SCAN+rVV10 single points on the same structures for 1099 steps of smaller fragments without spin. Its barriers differed from our DFT code's by a mean 0.004 eV (0.6% of their mean size), and by at most 0.03."], "outcome": "The top is a saddle that was converged on DFT's forces, with a negative curvature along its mode. DFT relaxations from its two sides gave the structures before and after it. Those could stop at 0.05 eV/Å, so either may be a shelf and no true minimum.", "top_above_the_reactants_eV": {"rev-vdW-DF2": 1.63, "r²SCAN+rVV10": 1.67, "optB88-vdW": 1.58, "RPBE": 1.85, "range": "0.27 eV, 16% of their mean size (0.09 eV without RPBE)"}, "reaction_energy_eV": {"rev-vdW-DF2": 0.41, "r²SCAN+rVV10": 0.42, "optB88-vdW": 0.12, "RPBE": 0.34, "range": "0.30 eV, 93% of their mean size (0.30 eV without RPBE)", "signs": "agree"}, "rates": {"about": "By transition-state theory, at kT/h over the highest in free energy of the top and the two sides, with no tunnelling, diffusion or count of equivalent paths. Where two fragments meet, a constant is per site, and is to be multiplied by both coverages. The adsorbate's atoms vibrate harmonically on a rigid slab, with imaginary modes and those under 50 cm⁻¹ raised to that, which understates the entropy of what is loosely bound.", "°C": [200, 300, 400], "forward": {"rev-vdW-DF2_zero_point_change_to_the_top_eV": -0.05, "rev-vdW-DF2_prefactor_over_the_top_at_300_°C_per_s": "2.0e+12", "log10_rate_constant_per_s": {"rev-vdW-DF2": [-4.5, -1.6, 0.5], "r²SCAN+rVV10": [-5.0, -1.9, 0.2], "optB88-vdW": [-3.9, -1.1, 0.9], "RPBE": [-6.8, -3.5, -1.1], "range": [2.9, 2.4, 2.0], "range_without_RPBE": [1.1, 0.8, 0.7]}}, "backward": {"rev-vdW-DF2_zero_point_change_to_the_top_eV": -0.07, "rev-vdW-DF2_prefactor_over_the_top_at_300_°C_per_s": "9.3e+12", "log10_rate_constant_per_s": {"rev-vdW-DF2": [0.5, 2.8, 4.3], "r²SCAN+rVV10": [0.2, 2.5, 4.1], "optB88-vdW": [-1.9, 0.8, 2.6], "RPBE": [-2.4, 0.3, 2.2], "range": [2.9, 2.5, 2.1], "range_without_RPBE": [2.4, 2.0, 1.7]}}}, "in_rev-vdW-DF2": {"apart": {"chain-C6*": "C to 3 Al (×2); C to 1 Al (×2)", "CCC*": "C to 2 Al (×3)"}, "along_the_path": {"before": {"eV_against_the_top_on_the_structures_mesh": -0.52, "parting_C3–C4_Å": 1.51, "bonded": "C to 2 Al (×2); C to 1 Al and 1 Cu (×2); C to 1 Al; C to 3 Al"}, "top": {"eV_against_the_top_on_the_structures_mesh": 0.0, "parting_C3–C4_Å": 2.08, "bonded": "C to 2 Al (×3); C to 2 Al and 1 Cu; C to 1 Al; C to 3 Al"}, "after": {"eV_against_the_top_on_the_structures_mesh": -1.23, "parting_C3–C4_Å": 3.72, "bonded": "C to 2 Al (×5); C to 2 Al and 1 Cu"}}, "at_the_top": {"bonds_to_the_slab_Å": {"C1–Al(s)": [1.96, 1.99], "C2–Al(s)": [2.12, 2.46], "C3–Al(s)": [1.97, 2.41], "C3–Cu(s)": [2.15], "C4–Al(s)": [1.96], "C5–Al(s)": [2.39, 2.52], "C6–Al(s)": [2.01, 2.05, 2.08]}, "own_bonds_Å": {"C1–C2": 1.36, "C2–C3": 1.36, "C4–C5": 1.3, "C5–C6": 1.35}, "bader_charge_e": -5.37, "bader_charges_e": {"C1": -1.28, "C2": -0.65, "C3": -0.82, "C4": -0.59, "C5": -0.44, "C6": -1.6}, "work_function_eV": {"clean": 4.06, "with_it": 4.58}, "d_band_centre_of_the_bonded_atoms_when_clean_eV": -3.8, "largest_move_of_a_slab_atom_Å": 0.7, "wavenumbers_cm-1": "414i 185 242 267 309 331 372 394 425 454 477 508 543 561 1075 1190 1488 1659", "structure_Å": "C1 0.00 0.00 1.24; C2 0.53 1.25 1.17; C3 0.47 2.61 1.05; C4 -1.06 3.74 1.89; C5 -0.48 4.91 1.82; C6 0.34 5.84 1.28; Al(s) 0.78 -1.45 0.12; Al(s) -1.63 0.48 0.28; Al(s) 2.34 1.44 0.09; Cu(s) -0.19 2.50 -0.99; Al(s) 1.28 4.25 0.34; Al(s) -2.33 3.37 0.45; Al(s) -1.05 6.44 -0.10; Al(s) 1.59 7.19 0.46"}}, "notes_on_the_results": {"doubts": ["CCC* moves an atom of the slab by 0.86 Å, so it doesn't simply lie on the face as that was cut."]}, "run_times": ["a search for a fragment's poses with the learned potential PET-MAD (94 atoms): 615 s on 16 vCPUs (AMD EPYC).", "a search for a step's saddles with the learned potential PET-MAD (94 atoms): 1,331 s on 16 vCPUs (Intel Xeon).", "rev-vdW-DF2 search for a saddle and its ends in our DFT code, with the learned potential PET-MAD choosing the steps, 2 runs (94 atoms): 848 to 2,049 s each on 16 vCPUs (AMD EPYC).", "rev-vdW-DF2 relaxation of a slab in our DFT code (88 atoms): 45 s on 16 vCPUs (AMD EPYC).", "rev-vdW-DF2 single point on a slab in our DFT code, with a search for lower electronic states, 3 runs (88 to 94 atoms): 23 to 647 s each on 16 vCPUs (AMD EPYC, Intel Xeon).", "r²SCAN+rVV10 single point on a slab in our DFT code, with a search for lower electronic states, 2 runs (88 to 94 atoms): 96 to 121 s each on 16 vCPUs (AMD EPYC).", "optB88-vdW single point on a slab in our DFT code, with a search for lower electronic states, 2 runs (88 to 94 atoms): 29 to 62 s each on 16 vCPUs (AMD EPYC, Intel Xeon).", "RPBE single point on a slab in our DFT code, with a search for lower electronic states, 2 runs (88 to 94 atoms): 28 to 45 s each on 16 vCPUs (AMD EPYC).", "searches for saddles and their ends with a learned potential, and not DFT (94 atoms): 15 s on one shared H100.", "rev-vdW-DF2 force constants of an adsorbate by finite differences in our DFT code (94 atoms): 915 s on 16 vCPUs (AMD EPYC)."]}